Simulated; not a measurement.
{"formula": "AgTe2", "space_group": "Pnnm", "property": "orbital make-up of the electronic states", "method": {"name": "r²SCAN+rVV10, with Löwdin's projections of the states", "program": "our DFT code", "known_error": "In our tests on 61 crystals, our DFT code and VASP agreed within 0.05 eV on a centre and 1 point on a share nine times in ten, but another choice of orbitals often changes a share by 10 to 60% of itself, and typically moves a centre by 0.1 eV, or by 0.3 for an early metal's d and 0.7 for a metal's p."}, "notes": ["Our DFT code projects the states on free atoms' orbitals, made orthogonal by Löwdin's method, and our own script averages over energy, so counts and shares are approximate.", "A shell's centre is the mean energy of the middle 80% of its filled states, over all its element's atoms, and its marks are the means around their 10% and 90% points. Its count includes its share of the bonds, so a formally empty shell has one too.", "Energies are from the Fermi level, and states are counted down to −12 eV, or −17 for Te 5s and Te 5p. A shell may have gaps between its marks, so its centre is a mean and needn't be a level. Weight in a distant band can pull a mark far out, and the centre too.", "Densities of states are of both spins, and are converged to about 5%, except beside narrow peaks and in dips. Those at the Fermi level are averaged over about 0.1 eV, so beside a steep edge they take in its tail.", "The rest of the states lies in shells that aren't named, such as most elements' outer s, or in no orbital, as between the atoms. Most metals' empty p shells aren't projected on, so their neighbours' counts and shares take in part of that weight.", "These states are calculated without spin–orbit coupling, which would split Te 5p."], "values": {"filled_shells": {"Ag 4d": {"electrons_per_atom": 9.8, "centre_eV": -4.6, "lower_mark_eV": -5.4, "upper_mark_eV": -3.2}, "Te 5s": {"electrons_per_atom": 1.9, "centre_eV": -11.52, "lower_mark_eV": -12.9, "upper_mark_eV": -7.4}, "Te 5p": {"electrons_per_atom": 4.3, "centre_eV": -3.09, "lower_mark_eV": -5.7, "upper_mark_eV": -0.7}}, "states_at_the_fermi_level_per_eV_per_atom": 0.47, "mean_states_per_eV_per_atom_in_ranges_from_the_fermi_level": {"−1.5 to 0 eV": 0.57, "−0.3 to 0 eV": 0.52, "0 to 0.3 eV": 0.45, "0 to 1.5 eV": 0.27}, "shares_at_the_fermi_level_percent": {"Te 5p": 82, "Ag 4d": 12, "Te 5s": 1, "the rest": 4}, "states_at_the_fermi_level_per_eV_per_atom_of_its_element": {"Ag 4d": 0.17, "Te 5s": 0.009, "Te 5p": 0.58}}, "structure": {"cell": {"a": 5.741, "b": 7.084, "c": 4.24}, "sites": [["Ag", "2a", 0, 0, 0], ["Te", "4g", 0.1857, 0.3819, 0]], "relaxed_in": "r²SCAN+rVV10", "starting_structure": "a calculated one from the Alexandria database"}, "ground_state": {"method": "r²SCAN+rVV10", "program": "our DFT code", "energy_above_hull_meV_per_atom": 12, "magnetic_order": "none"}, "notes_on_the_results": {"notes": ["Within 1.5 eV of the Fermi level the density of states, per eV and atom and averaged over about 0.1 eV, is highest (0.66) at −1.30 eV. Within 1.5 eV of the Fermi level it is lowest (0.042) at +1.05 eV."]}, "run_times": {"this_property": ["Our DFT code, r²SCAN+rVV10 single point with density of states (6 atoms, 270 k-points, 1,920-point k-mesh for the density of states): 21 s on 16 vCPUs (AMD EPYC)."]}}